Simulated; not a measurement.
{"material": "amorphous Sb₄₇Se₃₃Te₂₀", "family": "selector and phase-change alloys", "design": {"base": "Sb", "second": "Te", "second_percent": 20, "third": "Se", "third_percent": 33, "fourth": null, "fourth_percent": 0}, "nominal_atomic_percent": {"Sb": 47.0, "Se": 33.0, "Te": 20.0}, "method": "One cell of this glass, which learned potentials quenched from the melt and DFT then relaxed. One cell's values scatter about the glass's. The melts were cooled under a load, which was chosen to bring six trial glasses near their measured densities. So fast a quench leaves more disorder than a real glass has, and the composition may really crystallise or unmix. VASP then calculated the cells in r²SCAN+rVV10 at one k-point, without spin. A cell counts as relaxed if no force is over 0.15 eV/Å. A learned potential proposes how the ions follow a strain or a field, and directions in which it slides are pinned. That can leave one cell's modulus a fifth too high. The moduli are Voigt's averages, an upper bound. Neighbours are counted within 0.4 Å of the sum of their covalent radii but not across four-membered rings, and their means are over the atoms. The mean bond length averages each kind of bond's median. The formation energy is from the elements' crystals and molecules, whose runs had their own cutoff and k-meshes, with no correction. The electrons' responses are plain r²SCAN's. The spectrum is of independent electrons on a finer mesh, with the empty bands raised by HSE06's shift. Tauc's line is fitted where α is 100,000 to 400,000 per cm. The index is at 1550 nm, from that spectrum alone. The index leaves out the defects' absorption, below the Tauc gap or under 0.25 eV in r²SCAN. A nearly gapless cell's index can be a fifth from the others'.", "check_against_measurements": {"summary": "Against measurements on chalcogenide films and glasses, this method's mean error, and its root-mean-square error in a change, were: density 3% low and 4% (32 cases, and 1 with no value); Young's modulus 14% low and 20% (32 cases); index 7% high and 11% (18 cases); dielectric constant κ 4% high and 24% (8 cases, and 2 with no value); Tauc gap 22% low and 29% (27 cases). Over amorphous materials of all sorts, they were 1% high and 2% for 50 bond lengths, and 1% high and 13% for 53 coordination numbers. Between like materials the Tauc gap did no better than predicting no change. There were too few cases to judge dielectric constant κ. No formation energy or thermal conductivity was compared.", "properties": {"density": {"bar": "met", "least_change_taken_as_resolved": "10%"}, "Young's modulus": {"bar": "missed, with an error in a change of 20%, against a bar of 13% and 44% for predicting no change", "least_change_taken_as_resolved": "22%"}, "refractive index": {"bar": "missed, with an error in a change of 11%, against a bar of 3.5% and 22% for predicting no change", "least_change_taken_as_resolved": "13%"}, "mean bond length": {"bar": "missed, with an error in a change of 2.7% among films, against a bar of 2% and 22% for predicting no change", "least_change_taken_as_resolved": "4%"}, "mean coordination number": {"bar": "missed, with an error in a change of 13% (15% among films), against a bar of 10% and 69% for predicting no change", "least_change_taken_as_resolved": "17%"}}, "failed": {"Tauc gap, between like materials": "an error in a change of 29%, against a bar of 9% and 24% for predicting no change"}}, "atoms_in_the_cell": {"Sb": 46, "Se": 32, "Te": 20}, "density_g_per_cm3": 5.615, "youngs_modulus_gpa": 20.967, "mean_coordination": 2.592, "mean_bond_length_angstrom": 2.763, "formation_energy_ev_per_atom": -0.091, "bulk_modulus_gpa": 17.898, "shear_modulus_gpa": 8.035, "failures": [], "structure_from_the_learned_potential": {"cubic_cell_side_angstrom": 14.542, "positions_angstrom": {"Sb": [[3.716, 0.06, 11.526], [2.688, 11.545, 12.377], [12.254, 7.986, 3.775], [9.463, 2.944, 0.968], [7.742, 7.196, 8.402], [0.228, 0.662, 8.291], [7.692, 11.685, 7.657], [11.076, 6.289, 9.005], [1.651, 7.109, 5.546], [3.677, 2.929, 12.15], [3.117, 8.357, 0.028], [2.967, 2.412, 1.442], [11.249, 3.38, 9.523], [5.865, 10.605, 1.95], [3.849, 12.426, 8.111], [11.353, 13.097, 7.952], [8.731, 10.153, 3.912], [6.616, 9.748, 5.831], [7.737, 14.453, 10.244], [5.116, 13.985, 3.792], [9.591, 4.703, 13.249], [13.635, 11.817, 10.955], [4.657, 4.325, 5.063], [6.262, 1.031, 0.46], [2.006, 9.298, 3.652], [6.11, 10.869, 10.074], [5.941, 5.182, 1.811], [5.417, 6.985, 11.597], [13.655, 3.313, 7.857], [0.583, 5.284, 13.884], [14.262, 5.07, 11.091], [9.246, 8.46, 1.104], [10.975, 5.604, 2.668], [0.397, 11.551, 6.695], [9.4, 0.539, 13.797], [12.387, 2.469, 1.082], [8.43, 3.702, 4.731], [0.215, 8.375, 9.167], [13.722, 9.522, 14.44], [2.471, 4.371, 8.572], [9.065, 0.051, 4.555], [8.71, 10.113, 11.19], [11.847, 12.794, 0.925], [0.144, 12.057, 1.031], [1.033, 2.797, 4.71], [11.937, 2.663, 5.56]], "Se": [[0.724, 13.141, 13.235], [10.001, 1.246, 6.729], [9.567, 12.675, 10.796], [13.329, 13.886, 6.324], [3.809, 0.139, 0.362], [8.049, 7.022, 10.99], [7.597, 5.962, 3.687], [3.54, 11.182, 0.918], [4.813, 11.012, 4.484], [1.889, 11.751, 9.729], [10.549, 4.887, 5.822], [4.021, 6.449, 6.441], [5.811, 1.967, 2.992], [5.074, 9.232, 12.85], [10.012, 8.32, 5.177], [1.967, 9.179, 7.259], [2.37, 13.197, 6.092], [12.479, 10.803, 8.723], [1.157, 9.392, 12.503], [9.035, 1.756, 11.541], [2.152, 4.771, 3.504], [1.951, 6.653, 10.166], [1.549, 0.918, 2.998], [7.026, 13.04, 2.275], [11.566, 9.724, 1.969], [1.41, 2.657, 10.304], [5.961, 3.191, 13.603], [14.343, 10.678, 4.312], [3.128, 5.756, 13.648], [12.141, 3.459, 11.96], [13.225, 4.37, 2.846], [4.394, 0.253, 9.024]], "Te": [[13.236, 6.868, 7.255], [0.58, 7.677, 1.879], [11.659, 10.967, 12.782], [9.464, 9.463, 8.381], [6.204, 13.562, 12.446], [12.424, 7.383, 11.217], [3.285, 2.19, 6.361], [12.726, 14.529, 10.158], [6.631, 14.306, 6.156], [12.091, 0.381, 2.962], [8.324, 10.715, 14.309], [7.334, 6.457, 14.23], [6.827, 3.792, 6.99], [0.838, 2.477, 14.017], [12.197, 0.228, 13.509], [10.471, 12.161, 4.985], [4.65, 7.625, 2.48], [5.18, 8.415, 8.953], [5.0, 3.997, 9.837], [11.367, 6.578, 14.467]]}}, "structure_relaxed_by_dft": {"cubic_cell_side_angstrom": 14.672, "positions_angstrom": {"Sb": [[3.635, 0.173, 11.632], [2.604, 11.721, 12.318], [12.523, 7.969, 3.804], [9.651, 2.975, 0.897], [7.7, 7.295, 8.364], [0.011, 0.49, 8.319], [7.658, 11.845, 7.772], [11.298, 6.436, 9.116], [1.728, 7.08, 5.455], [3.649, 3.079, 12.062], [3.289, 8.457, 14.636], [3.021, 2.438, 1.379], [11.35, 3.502, 9.579], [6.014, 10.754, 2.058], [3.748, 12.577, 8.272], [11.357, 13.056, 7.894], [8.82, 9.98, 4.168], [6.542, 9.814, 6.042], [7.702, 14.551, 10.379], [5.022, 14.182, 3.776], [9.887, 4.789, 13.336], [13.548, 11.852, 10.966], [4.789, 4.413, 5.03], [6.292, 1.028, 0.475], [2.089, 9.301, 3.578], [6.044, 11.053, 10.158], [6.363, 5.366, 1.787], [5.65, 6.919, 11.75], [13.676, 3.171, 7.84], [0.692, 5.267, 13.91], [14.449, 5.098, 11.115], [9.519, 8.766, 1.361], [11.042, 5.728, 2.656], [0.453, 11.461, 6.726], [9.506, 0.561, 13.912], [12.541, 2.493, 1.236], [8.647, 4.035, 4.722], [0.308, 8.45, 9.216], [13.908, 9.569, 14.447], [2.503, 4.533, 8.537], [8.901, 0.072, 4.809], [8.609, 10.254, 11.365], [11.974, 12.923, 0.839], [0.143, 12.102, 0.932], [1.06, 3.027, 4.72], [11.805, 2.515, 5.691]], "Se": [[0.678, 13.236, 13.319], [9.967, 0.987, 7.071], [9.506, 12.751, 11.085], [13.336, 13.9, 6.345], [3.823, 0.089, 0.522], [8.193, 6.808, 10.874], [7.688, 6.337, 3.879], [3.796, 11.261, 0.885], [4.837, 11.044, 4.617], [1.667, 12.123, 9.822], [10.613, 4.794, 6.26], [4.092, 6.508, 6.467], [5.857, 1.943, 3.018], [5.327, 9.183, 13.048], [10.528, 8.571, 5.481], [2.054, 9.254, 7.276], [2.313, 13.295, 6.204], [12.582, 10.782, 8.741], [1.186, 9.497, 12.564], [9.016, 1.746, 11.656], [2.212, 4.99, 3.5], [2.045, 6.718, 10.207], [1.366, 1.157, 2.958], [7.039, 13.234, 2.399], [11.87, 9.836, 2.082], [1.425, 2.762, 10.286], [5.72, 3.245, 13.951], [14.596, 10.646, 4.302], [3.201, 5.867, 13.664], [12.423, 3.397, 11.948], [13.038, 4.209, 3.319], [4.329, 0.314, 9.141]], "Te": [[13.496, 6.866, 7.349], [0.594, 7.753, 1.758], [11.656, 11.002, 12.876], [9.397, 9.607, 8.586], [6.094, 13.691, 12.527], [12.651, 7.487, 11.347], [3.358, 2.311, 6.283], [12.571, 14.532, 10.165], [6.46, 14.373, 6.249], [12.082, 0.308, 2.972], [8.51, 10.952, 0.025], [7.728, 6.598, 14.284], [6.917, 3.82, 6.915], [1.103, 2.435, 13.889], [12.33, 0.324, 13.64], [10.361, 12.281, 4.877], [4.753, 7.614, 2.37], [5.217, 8.485, 9.171], [5.048, 4.17, 9.682], [11.771, 6.45, 14.67]]}}, "run_times": ["melt and quench on a learned NEP in LAMMPS, and an anneal on PET-MAD-S 1.6, 6 runs (98 to 102 atoms): 915 to 1,440 s each on 4 vCPUs (AMD EPYC).", "r²SCAN+rVV10 relaxation in VASP, 6 runs (98 to 102 atoms): 605 to 1,037 s each on 16 vCPUs (AMD EPYC, Intel Xeon).", "r²SCAN response to a field in VASP, with no result, 2 runs: 127 to 3,669 s each on 16 vCPUs (AMD EPYC, Intel Xeon).", "r²SCAN+rVV10 elastic constants in VASP, 6 runs (98 to 102 atoms): 851 to 1,386 s each on 16 vCPUs (AMD EPYC, Intel Xeon).", "HSE06 levels in VASP, 4 runs (98 to 102 atoms): 138 to 264 s each on 16 vCPUs (AMD EPYC, Intel Xeon).", "r²SCAN optical spectrum in VASP, 4 runs (98 to 102 atoms): 534 to 651 s each on 16 vCPUs (AMD EPYC, Intel Xeon).", "r²SCAN response to a field in VASP, 2 runs (98 to 102 atoms): 2,165 to 4,130 s each on 16 vCPUs (AMD EPYC).", "r²SCAN+rVV10 force constants in VASP, 2 runs (98 to 102 atoms): 516 to 701 s each on 16 vCPUs (AMD EPYC, Intel Xeon)."]}